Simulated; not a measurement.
{"formula": "ZnO", "space_group": "P6_3mc", "property": "orbital make-up of the electronic states", "method": {"name": "r²SCAN, with Löwdin's projections of the states", "program": "our DFT code", "known_error": "In our tests on 61 crystals, our DFT code and VASP agreed within 0.05 eV on a centre and 1 point on a share nine times in ten, but another choice of orbitals often changes a share by 10 to 60% of itself, and typically moves a centre by 0.1 eV, or by 0.3 for an early metal's d and 0.7 for a metal's p."}, "notes": ["Our DFT code projects the states on free atoms' orbitals, made orthogonal by Löwdin's method, and our own script averages over energy, so counts and shares are approximate.", "A shell's centre is the mean energy of the middle 80% of its filled states, over all its element's atoms, and its marks are the means around their 10% and 90% points. Its count includes its share of the bonds, so a formally empty shell has one too.", "What a shell has below the lowest energy that is counted, as in the 2s bands of N, O and F, is left out, so its count can be short.", "In our tests against measurement (in arXiv:1505.05245 and arXiv:2007.11150), r²SCAN put the d states of Zn and Cd 1.6 to 3.2 eV too high.", "Energies are from the valence-band top, and states are counted down to −12 eV, or −17 for Zn 3d. A shell may have gaps between its marks, so its centre is a mean and needn't be a level. Weight in a distant band can pull a mark far out, and the centre too.", "The shares of the highest filled and the lowest empty state are means over any states that are degenerate with them. Those within 0.3 eV can differ, since a flatter band nearby can outweigh that state.", "The remaining notes are on the crystal's structure and ground state.", "A crystal with this formula and space group has been made, but this one began from another, predicted structure, and needn't have the same arrangement of atoms.", "The gap of an oxide of Zn, Cd, In or tetravalent Sn in r²SCAN is often half the real one."], "caution": "Some of these results are doubtful; see the notes after them.", "structure": {"cell": {"a": 3.224, "c": 15.732}, "sites": [["Zn", "2a", 0, 0, 0], ["Zn", "2b", "1/3", "2/3", 0.1665], ["Zn", "2b", "1/3", "2/3", 0.8333], ["O", "2a", 0, 0, 0.1252], ["O", "2b", "1/3", "2/3", 0.292], ["O", "2b", "1/3", "2/3", 0.9588]], "relaxed_in": "r²SCAN", "starting_structure": "a calculated one from the Open Quantum Materials Database"}, "values": {"filled_shells": {"Zn 3d": {"electrons_per_atom": 9.9, "centre_eV": -4.64, "lower_mark_eV": -5.8, "upper_mark_eV": -2.3}, "O 2p": {"electrons_per_atom": 5.4, "centre_eV": -3.14, "lower_mark_eV": -5.9, "upper_mark_eV": -0.8}}, "shares_within_0.3_eV_of_the_valence_band_top_percent": {"O 2p": 74, "Zn 3d": 25, "the rest": 1}, "shares_within_0.3_eV_of_the_conduction_band_bottom_percent": {"O 2p": 9, "Zn 3d": 1, "the rest": 90}, "shares_of_the_highest_filled_state_percent": {"O 2p": 74, "Zn 3d": 25, "the rest": 1}, "shares_of_the_lowest_empty_state_percent": {"the rest": 100}}, "ground_state": {"method": "r²SCAN", "program": "our DFT code", "energy_above_hull_meV_per_atom": 6, "magnetic_order": "none"}, "notes_on_the_results": {"notes": ["The rest of the states lies in shells that aren't named, such as most elements' outer s, or in no orbital, as between the atoms. At the conduction-band bottom it is so large that the named shells are a poor description. Most metals' empty p shells aren't projected on, so their neighbours' counts and shares take in part of that weight.", "The remaining notes are on the crystal's structure and ground state.", "The crystal lies 6 meV per atom above another structure of this formula, a measured one (COD 2300450) in space group P6_3mc too but with its atoms arranged differently."]}, "run_times": {"this_property": ["Our DFT code, r²SCAN single point with density of states (12 atoms, 243 k-points, 1,600-point k-mesh for the density of states): 13 s on 16 vCPUs (AMD EPYC)."]}}